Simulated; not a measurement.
{"film": "Rh", "face": "Rh(111)", "precursor": "[RhCl(CO)2]2", "co_reactants": ["(CH3)2NNH2"], "about": "A calculated cycle of thermal atomic layer deposition (ALD), in growth on one face of the film itself, so it says nothing of nucleation on another material. Its values are calculated, and use a measurement only where they say so. The precursor and the process may never have been tried, and volatility wasn't calculated. * marks an adsorbed species, (g) a gas and (s) a solid. Formulas show which atoms are joined, and no multiple bonds.", "caveat": "In rev-vdW-DF2's tests of this slab with Cl, CO and an adatom, a finer k-mesh than the energies' moved an energy of adsorption by up to 0.01 eV (0.6%), a wider cell (where the site was the same) by 0.04 eV (2.1%), and more held layers by 0.06 eV (3.0%), where the percentages are of those energies' mean size. The clean slab has no moment in rev-vdW-DF2, but r²SCAN+rVV10 has a magnetic state that is 3 meV an atom lower, which isn't used.", "series": ["Thermal ALD on Rh(111) with (CH3)2NNH2, in which the metal's precursor changes", "Thermal ALD on Rh(111) from [RhCl(CO)2]2, in which the co-reactant changes", "Thermal ALD from [RhCl(CO)2]2 and (CH3)2NNH2, in which the film or its face changes"], "conditions": "[RhCl(CO)2]2 at 10 Pa for 2 s, then (CH3)2NNH2 at 100 Pa for 10 s, each followed by 5 s in vacuum. Single RhCl(CO)2 units are in equilibrium with larger molecules, which are taken to land as such units with no barrier.", "method": {"slab": "The slab was cut from the crystal at rev-vdW-DF2's lattice (a = 3.811 Å), and is 6.6 Å thick, with its lowest 50% of atoms held.", "dft": "Plane-wave PAW DFT in our DFT code. Each adsorbed fragment and each step was calculated alone on a slab about 11 to 14 Å wide. Learned potentials proposed poses and paths, and rev-vdW-DF2 gave the structures and the adsorbates' harmonic vibrations. r²SCAN+rVV10, optB88-vdW and RPBE are single points on those. optB88-vdW is close kin to rev-vdW-DF2, so their agreement shows little. RPBE has no dispersion, and can leave a molecule unbound on those structures, which acts as a false barrier to its landing, so its kinetics means little for bulky precursors.", "network": "The steps were listed by rule: the loss of each ligand, the scissions of small fragments, chosen transfers of H and of ligands, and the ways to volatile products. A step outside that list may be faster. A metal complex or silane that any of our cycles doses is taken only in the pose in which it lands, even where a step makes it on the face. Some have a form that is lower by 0.2 to about 2 eV, so such a step can be far too slow. A larger ligand breaks down only by the one or two routes that a rough search with the learned potential PET-MAD found easiest, and takes H in one order. That choice matters: for one Ru precursor, adding other cycles' carbon fragments cut the growth 7 to 600 times, and the precursor's own deposition thousands of times.", "rates": "Harmonic transition-state theory, on the adsorbates' own modes less a saddle's lowest, with those under 50 cm⁻¹ raised to that, and ideal gases with their full entropy. There's no tunnelling, and equivalent paths count once. Diffusion and a molecule's landing in its adsorbed state are assumed to have no barrier. An atom joins or leaves a solid, with no barrier, as a bare adatom. On a flat face a lone one usually lies well above the solid, so the last ligand may leave more easily at a real step or island. A metal atom can also do so with one of the face's O, as at a kink, and in a further run with one halogen. Either can give etching, which may or may not be real. Where DFT's layers of a compound film's own elements, or of Al or Zn, gather into islands, atoms also pass straight between those and the solids, which can speed etching as well as growth, though a step's values are a lone adatom's. Other atoms first have to leave theirs.", "simulation": "Our own mean-field rate equations, with 15 sites a nm² and nothing fitted to measurements, ran from the clean face for up to 100 cycles. Residues can go on building up for thousands, so even a growth that isn't marked as still changing may later fall, or stop. By-products never return, one with a metal, Si or B but no C or H leaves no faster than its vapour pressure in that functional allows (where it isn't also a reactant, and the calculated solids and 100 Pa of O2 can make it up; RPBE's is often many powers of ten above the others', and can give false etching), and the face keeps its structure. In a cycle, residues stay on top and block the face, and a solid that their chemical potentials favour is only noted. The precursor was also run by itself, on the steps that all its cycles on this face share, and once more with its metal's carbides, nitrides, oxides and phosphides free to grow and one atomic layer of the film within reach. Any carbon of its own can also become graphite, with no barrier, in a third such run, and in no other. In those three its own O, and its N except on a nitride, are crowded as its other fragments are. No other solid has a surface of its own, so the model can miss the growth of an oxide that ends a real window. The cycles ended sooner only where they repeated exactly, or were very slow to integrate. Any others are marked as still changing if their deposit varied by over 5% plus 0.005 atoms a nm² in the last 30, unless they swing. A swing's mean can depend on the time steps. Bare foreign adatoms that are under 1e-20 a site name no solid, unless the face also holds islands of them, or bare carbon chains. A gas whose solids weren't calculated is assumed to have another halide's vapour pressure: RhCl3 takes RhI3's. In rev-vdW-DF2 at 300 °C, 37 pairs of one metal's like chlorides, bromides and iodides, of which at least one was under 100 Pa, differed by a mean 0.8 powers of ten (6% of the free energy of vaporisation), and Mo's and Rh's fluorides by up to 4.", "crowding": "A fragment's binding weakens as in DFT's layers of it, or of one with the same two or more atoms other than H, and steeply beyond the densest, which a small cell can make too sharp for a large ligand. Any other, and NH3, is raised by the layer's spreading pressure times its van der Waals footprint, and if it's volatile by at most its binding. Any attraction in DFT's layers is left out, unless single atoms gather into islands. A gas with a calculated vapour pressure counts as volatile above 1e-4 Pa, a sharp switch that can itself start or stop the growth. Only this cycle's own layers lend their curves, so another cycle on this face may crowd the same fragment differently. A molecule that may lie on top of the layer takes almost no room, so one that evaporates slowly can pile up past a layer. A metal complex's saddle is raised as its reactants are, and any other by the mean of its two sides. There are no hydrogen bonds between unlike species, so NH3 and H2O are hindered too much. In 5678 of our rev-vdW-DF2 calculations of a fragment or a saddle in a layer of another, made after this rule was chosen, the mean rise was 0.52 eV, and 0.80 eV by this rule, whose mean error was 0.50 eV (77% of the rises' mean size). 40% of those layers were of O, CO, Cl or F, and 75% on pure metals. A full layer can jam, since a step's products need their whole size in it, which can give a false lack of growth. Growth can be very sensitive to those sizes: making one residue 7% smaller cut one cycle's a hundredfold, and giving fragments that differ only in H their own sizes, in place of one, moved some onsets by over 200 K, in several functionals alike. The model also assumes that H crowds only H, that bare metal atoms crowd only each other, that a co-reactant's own O, N, halogen, Si, B, Al or Zn species crowd only each other (but for O beside a halide or oxide precursor), and that all the rest crowd each other. In DFT's layers those groups do crowd each other. The assumption stands in for a real layer's defects and for reactions on top of it, so the groups' amounts can add up to more than a real face holds. One further run has a single group. Where a layer was calculated in two cells, and its lone fragment binds more strongly in the wider one than in the narrower, that gain is left out, as is any smaller repulsion."}, "checks_against_measurements": ["This model missed our pass mark against published processes (70% of each outcome right, and temperatures within 50 K, better than guessing their median and 75% in order). So did an earlier version, whose cases guided its changes. It ran at its own doses, on flat faces, and is fitted to no case, but wasn't built blind to any. Growth counted, self-limited or not, at any temperature that the paper tried, unless one foreign solid stayed favoured. The figures are rev-vdW-DF2's. Its new cases are too few for a pass. Of 6 processes that grew the metal, it grew it in 3, but all of those are just old cases with one more dose. In 6 that grew an oxide or a nitride, it grew no metal, but nothing else either. For 7 precursors, its temperatures of decomposition were a mean 219 K from the published ones (42% of the absolute temperature; +162 K with its sign), or 120 K (23%; +40 K) if their carbon can become graphite, against 85 K for guessing their median. Many of the published ones are only upper bounds, and one is disputed. On the old cases, which are no test of the changes, it grew the metal in 19 of the 24 that did (RPBE in 4, and rev-vdW-DF2 in 2 if every adsorbate crowds every other), and wrongly in 3 of the 11 that didn't. It was off by 78 K (16%; +58 K) in 18 lowest reported temperatures of growth, against 47 K for guessing, and by 267 K (50%; +255 K) in 8 of decomposition, or 126 K (24%; +37 K) with graphite, against 86 K. Temperatures outside 50 to 650 °C count as those ends, and without graphite 9 of the 15 precursors didn't decompose below 650 °C. Most of the processes that grew the metal burn the ligands of Ru, Rh or Ir, and none confirms the model's growth from a chloride, or of a silicide or an aluminide.", "Against the tabulated enthalpies of 26 whole reactions of 12 precursors (halides, carbonyls and RuO₄), for each molecule of precursor, the mean absolute error was 1.57 eV (47% of the mean size) in rev-vdW-DF2, 1.59 (47%) in r²SCAN+rVV10, 1.94 (57%) in optB88-vdW and 1.76 (52%) in RPBE. Every one was too far uphill in every method, so the methods' spread doesn't show this error. VASP repeated three of them in all but RPBE, and was a further 0.05 to 0.36 eV uphill (2% to 13% of the error). In rev-vdW-DF2, 93 differences between them of over 0.3 eV (5.1 on average) were 15% off, and 95% had the right sign. So rev-vdW-DF2 missed our pass mark (0.5 eV and 15%). For 3 that burn two precursors' ligands, the mean absolute error was 5.53 eV (8.9% of the mean size) in rev-vdW-DF2, 4.46 (7.1%) in r²SCAN+rVV10, 5.67 (9.1%) in optB88-vdW and 4.88 (7.8%) in RPBE. So rev-vdW-DF2 missed our pass mark (the same).", "Against 15 barriers of small molecules on Ru, Rh, Ir and NiAl, derived from measurements (three are those of functionals that match molecular beams, one of them RPBE), the mean absolute error was 0.41 eV (46% of the mean size) in rev-vdW-DF2, 0.50 (55%) in r²SCAN+rVV10, 0.35 (39%) in optB88-vdW and 0.16 (18%) in RPBE. On average rev-vdW-DF2 put the 7 from the gas 0.56 eV (77%) too low, the 5 splittings on the surface 0.29 eV (31%) too low and the 3 recombinations 0.28 eV (22%) too high. In rev-vdW-DF2, 29 differences between them of over 0.2 eV (0.87 on average) were 58% off, and 86% had the right sign. So rev-vdW-DF2 missed our pass mark (0.2 eV and 25%, with differences under 50% off and 85% right in sign). RPBE met it. Trends between faces are barely tested. No measured case had a halogen, a precursor or a large ligand, or was on Mo or a silicide.", "Against 9 binding energies of H, O and small molecules on Ru, Rh and Ir, derived from measurements, the mean absolute error was 0.33 eV (29% of the mean size) in rev-vdW-DF2, 0.49 (43%) in r²SCAN+rVV10, 0.33 (29%) in optB88-vdW and 0.29 (25%) in RPBE. In rev-vdW-DF2, all of them were too strong. RPBE's error is mostly that of NH₃ and two alkanes, which it binds too weakly or not at all. In rev-vdW-DF2, 7 differences between them of over 0.2 eV (0.61 on average) were 25% off, and 100% had the right sign. So rev-vdW-DF2 missed our pass mark (0.2 eV and 25%, with differences under 50% off and 85% right in sign). Trends between faces are barely tested. No measured case had a halogen, a precursor or a large ligand, or was on Mo or a compound."], "this_network": {"fragments": 77, "steps": {"with a saddle": 126, "with no saddle on their lowest proposed path": 3, "with an estimated top": 2, "dropped, since a fragment of theirs falls apart by itself": 1, "left out for want of a value": 1}, "layers": 17, "left_out": ["NH3* + Cl* → NH2* + HCl*"]}, "how_steps_are_given": "Each functional's list is the reaction energy and the barrier (electronic, in eV), and log10 of the rate constant per second at 200, 300 and 400 °C. All are for the bare face, and count from reactants that lie apart, so crowding changes them. A rate is the constant times each reactant's coverage, and a landing's is for one site at its dose's pressure. The bonds and the prefactor are rev-vdW-DF2's, and the prefactor goes with the electronic barrier at 300 °C. The lists of fastest steps rank only scissions, chosen transfers and desorption, and not additions or most other reverse steps, which may be faster.", "cycle": {"simulation": "rev-vdW-DF2's at 250 °C", "outcome": "self-limited growth, with solid C favoured", "its last cycle's balance for each Rh atom, to two figures, without traces but with side reactions, which an endless supply of gas can make huge": "0.26 [RhCl(CO)2]2(g) + 0.49 RhCl(CO)2(g) + 150 (CH3)2NNH2(g) → Rh(s) + 2.1 CH3NCH2(g) + 0.39 C2H2(g) + 300 HCN(g) + 2 CO(g) + 440 H2(g) + HCl(g) + 2.8 NH3(g)", "route": "One closed route along that cycle's net flows, for one unit of Rh. Others run beside it, so its net reaction needn't be the balance.", "net": {"reaction": "1/2 [RhCl(CO)2]2(g) + 1/6 (CH3)2NNH2(g) → Rh(s) + 1/3 HCN(g) + 2 CO(g) + HCl(g)", "electronic energy, and free energy at 200, 300 and 400 °C with each gas at 1 bar, in eV": {"rev-vdW-DF2": [2.17, 0.14, -0.24, -0.61], "r²SCAN+rVV10": [2.38, 0.35, -0.02, -0.39], "optB88-vdW": [2.16, 0.13, -0.25, -0.61], "RPBE": [2.12, 0.09, -0.29, -0.65]}, "agreement": "The functionals agree on the sign at 300 °C, where they differ by up to 0.27 eV, or 135% of its mean size.", "by_other_methods": {"about": "Enthalpy at 298 K, partly from measurement. The gases and the solid's free atoms are in each method, in Gaussians, with rev-vdW-DF2's vibrations. The atoms condense by their elements' measured enthalpies of sublimation (CRC Handbook, 2000), and a compound forms from its elements in rev-vdW-DF2. It has no spin–orbit coupling, whose lowering of a heavy atom would put deposition further downhill. No rate or simulation uses it. Against the tabulated enthalpies of 12 reductions of gaseous halides and oxides by H₂, the mean absolute error was 0.46 eV (20% of the mean size) in ωB97M-V, 0.55 (23%) in ωB97M(2) and 0.35 (15%) in CCSD(T). So ωB97M-V missed our pass mark (0.5 eV and 15%). On the 26 reactions by which the slabs' methods were checked, the mean absolute error was 0.72 eV (21% of the mean size) in ωB97M-V, 0.85 (25%) in ωB97M(2) and 0.32 (9.4%) in CCSD(T). On the 3 that burn ligands, the mean absolute error was 1.68 eV (2.7% of the mean size) in ωB97M-V, 1.68 (2.7%) in ωB97M(2) and 0.32 (2.1%) in CCSD(T) (on the 1 that gave a value). No scored case had Rh or Ir.", "enthalpy_at_25_°C_eV": {"ωB97M-V": 0.93, "ωB97M(2)": 1.49}}}, "doses": [{"dose": "[RhCl(CO)2]2", "sum": "1/2 [RhCl(CO)2]2(g) → Rh(s) + 2 CO(g) + Cl*", "steps": [{"step": "[RhCl(CO)2]2(g) → 2 RhCl(CO)2*", "times": "1/2", "rev-vdW-DF2": [-4.76, 0.0, 3.6, 3.6, 3.5], "r²SCAN+rVV10": [-5.65, 0.0, 3.6, 3.6, 3.5], "optB88-vdW": [-4.65, 0.0, 3.6, 3.6, 3.5], "RPBE": [-2.03, 0.0, 3.6, 3.5, 2.6]}, {"step": "RhCl(CO)2* → RhCl(CO)* + CO*", "rev-vdW-DF2": [-0.39, 0.29, 10.1, 10.6, 11.0], "r²SCAN+rVV10": [-0.37, 0.31, 9.8, 10.4, 10.8], "optB88-vdW": [-0.37, 0.27, 10.2, 10.7, 11.1], "RPBE": [-0.46, 0.26, 10.4, 10.9, 11.2], "bonds_at_the_saddle": "Rh–C 2.51 Å", "log10_prefactor": 13.1}, {"step": "RhCl(CO)* → RhCl* + CO*", "rev-vdW-DF2": [0.47, 0.49, 7.5, 8.4, 9.0], "r²SCAN+rVV10": [0.51, 0.51, 7.3, 8.2, 8.9], "optB88-vdW": [0.5, 0.53, 7.1, 8.1, 8.7], "RPBE": [0.54, 0.63, 6.1, 7.2, 8.0], "bonds_at_the_saddle": "Rh–O 2.75 Å", "log10_prefactor": 12.7}, {"step": "RhCl* → Rh* + Cl*", "rev-vdW-DF2": [-0.02, 0.23, 10.1, 10.5, 10.8], "r²SCAN+rVV10": [-0.03, 0.24, 10.0, 10.4, 10.8], "optB88-vdW": [0.03, 0.26, 9.7, 10.2, 10.6], "RPBE": [0.07, 0.32, 9.2, 9.7, 10.2], "bonds_at_the_saddle": "Rh–Cl 2.86 Å", "log10_prefactor": 12.5}, {"step": "CO* → CO(g)", "times": "2", "rev-vdW-DF2": [2.1, 2.1, -5.7, -1.9, 0.7], "r²SCAN+rVV10": [2.3, 2.3, -7.8, -3.7, -0.8], "optB88-vdW": [2.0, 2.0, -4.6, -1.0, 1.5], "RPBE": [1.58, 1.58, -0.2, 2.7, 4.6], "log10_prefactor": 16.6}, {"step": "Rh* → Rh(s)", "reaction_energy_eV": {"rev-vdW-DF2": -1.55, "r²SCAN+rVV10": -1.62, "optB88-vdW": -1.47, "RPBE": -1.36}}]}, {"dose": "(CH3)2NNH2", "sum": "1/6 (CH3)2NNH2(g) + Cl* → 1/3 HCN(g) + HCl(g)", "steps": [{"step": "(CH3)2NNH2(g) → (CH3)2NNH2*", "times": "1/6", "rev-vdW-DF2": [-1.7, 0.0, 5.0, 5.0, 4.9], "r²SCAN+rVV10": [-1.99, 0.0, 5.0, 5.0, 4.9], "optB88-vdW": [-1.72, 0.0, 5.0, 5.0, 4.9], "RPBE": [-0.36, 0.0, 3.1, 2.7, 2.4]}, {"step": "(CH3)2NNH2* → N(CH3)2* + NH2*", "times": "1/6", "rev-vdW-DF2": [-1.04, 0.38, 10.2, 10.8, 11.2], "r²SCAN+rVV10": [-1.17, 0.48, 9.1, 9.9, 10.4], "optB88-vdW": [-1.04, 0.33, 10.8, 11.3, 11.6], "RPBE": [-0.96, 0.33, 10.8, 11.3, 11.6], "bonds_at_the_saddle": "N–N 2.12 Å", "log10_prefactor": 14.1}, {"step": "N(CH3)2* → CH3NCH2* + H*", "times": "1/6", "rev-vdW-DF2": [-0.31, 0.45, 9.2, 9.8, 10.3], "r²SCAN+rVV10": [-0.35, 0.46, 9.1, 9.8, 10.3], "optB88-vdW": [-0.24, 0.54, 8.2, 9.1, 9.7], "RPBE": [-0.22, 0.53, 8.4, 9.2, 9.8], "bonds_at_the_saddle": "C–H 1.47 Å", "log10_prefactor": 13.8}, {"step": "CH3NCH2* → CH3NCH* + H*", "times": "1/6", "rev-vdW-DF2": [-0.28, 0.41, 10.1, 10.7, 11.1], "r²SCAN+rVV10": [-0.37, 0.36, 10.7, 11.2, 11.5], "optB88-vdW": [-0.18, 0.51, 9.0, 9.8, 10.4], "RPBE": [-0.23, 0.46, 9.5, 10.2, 10.7], "bonds_at_the_saddle": "C–H 1.45 Å", "log10_prefactor": 14.3}, {"step": "CH3NCH* → CH3NC* + H*", "times": "1/6", "rev-vdW-DF2": [0.02, 0.77, 6.7, 7.9, 8.8], "r²SCAN+rVV10": [0.04, 0.75, 6.9, 8.1, 8.9], "optB88-vdW": [0.03, 0.82, 6.2, 7.5, 8.5], "RPBE": [-0.21, 0.7, 7.4, 8.5, 9.3], "bonds_at_the_saddle": "C–H 1.42 Å", "log10_prefactor": 14.7}, {"step": "CH3NC* → CH2NC* + H*", "times": "1/6", "rev-vdW-DF2": [0.18, 0.88, 3.3, 4.6, 5.6], "r²SCAN+rVV10": [0.13, 0.76, 4.5, 5.6, 6.4], "optB88-vdW": [0.24, 1.01, 1.9, 3.5, 4.6], "RPBE": [0.29, 1.26, -0.8, 1.2, 2.7], "bonds_at_the_saddle": "C–H 1.55 Å", "log10_prefactor": 12.3}, {"step": "CH2NC* → CHNC* + H*", "times": "1/6", "rev-vdW-DF2": [0.16, 0.7, 6.0, 7.1, 7.8], "r²SCAN+rVV10": [-0.05, 0.53, 7.9, 8.6, 9.1], "optB88-vdW": [0.31, 0.86, 4.3, 5.6, 6.6], "RPBE": [0.54, 1.08, 2.0, 3.7, 4.9], "bonds_at_the_saddle": "C–H 1.54 Å", "log10_prefactor": 13.2}, {"step": "CHNC* → CN* + CH*", "times": "1/6", "rev-vdW-DF2": [-0.68, 0.56, 7.7, 8.7, 9.4], "r²SCAN+rVV10": [-0.83, 0.58, 7.4, 8.5, 9.2], "optB88-vdW": [-0.71, 0.57, 7.6, 8.6, 9.3], "RPBE": [-0.7, 0.58, 7.5, 8.5, 9.3], "bonds_at_the_saddle": "N–C 1.79 Å", "log10_prefactor": 13.6}, {"step": "NH2* → NH* + H*", "times": "1/6", "rev-vdW-DF2": [-0.28, 0.91, 5.2, 6.6, 7.6], "r²SCAN+rVV10": [-0.34, 0.91, 5.1, 6.5, 7.6], "optB88-vdW": [-0.22, 0.98, 4.4, 6.0, 7.1], "RPBE": [-0.19, 1.01, 4.0, 5.7, 6.8], "bonds_at_the_saddle": "N–H 1.41 Å", "log10_prefactor": 14.6}, {"step": "NH* → H* + N*", "times": "1/6", "rev-vdW-DF2": [0.08, 1.17, 2.4, 4.3, 5.7], "r²SCAN+rVV10": [-0.01, 1.18, 2.2, 4.2, 5.6], "optB88-vdW": [0.15, 1.23, 1.8, 3.8, 5.3], "RPBE": [0.13, 1.2, 2.0, 4.0, 5.4], "bonds_at_the_saddle": "N–H 1.46 Å", "log10_prefactor": 14.6}, {"step": "CN* + H* → HCN*", "times": "1/6", "rev-vdW-DF2": [-0.02, 0.82, 4.6, 6.1, 7.2], "r²SCAN+rVV10": [0.11, 0.87, 4.0, 5.6, 6.8], "optB88-vdW": [-0.05, 0.84, 4.4, 5.9, 7.0], "RPBE": [-0.04, 0.81, 4.6, 6.1, 7.2], "bonds_at_the_saddle": "C–H 1.44 Å", "log10_prefactor": 13.3}, {"step": "CH* + N* → HCN*", "times": "1/6", "rev-vdW-DF2": [0.73, 1.59, -3.6, -0.6, 1.5], "r²SCAN+rVV10": [0.85, 1.72, -5.0, -1.8, 0.5], "optB88-vdW": [0.66, 1.6, -3.7, -0.7, 1.4], "RPBE": [0.63, 1.56, -3.2, -0.3, 1.7], "bonds_at_the_saddle": "C–N 1.80 Å", "log10_prefactor": 13.4}, {"step": "HCN* → HCN(g)", "times": "1/3", "rev-vdW-DF2": [1.53, 1.53, 0.9, 3.6, 5.5], "r²SCAN+rVV10": [1.79, 1.79, -1.9, 1.4, 3.6], "optB88-vdW": [1.42, 1.42, 2.1, 4.7, 6.4], "RPBE": [0.79, 0.79, 8.8, 10.2, 11.1], "log10_prefactor": 17.1}, {"step": "Cl* + H* → HCl*", "note": "Its lowest proposed path had no saddle. Any further barrier is the height of a pose on that path over the lowest one.", "rev-vdW-DF2": [1.52, 1.52, -1.4, 1.6, 3.7], "r²SCAN+rVV10": [1.73, 1.73, -3.7, -0.3, 2.1], "optB88-vdW": [1.43, 1.44, -0.5, 2.4, 4.4], "RPBE": [1.29, 1.29, 1.1, 3.7, 5.5], "log10_prefactor": 15.0}, {"step": "HCl* → HCl(g)", "rev-vdW-DF2": [0.33, 0.33, 10.6, 11.1, 11.4], "r²SCAN+rVV10": [0.44, 0.44, 9.4, 10.0, 10.5], "optB88-vdW": [0.34, 0.34, 10.5, 10.9, 11.3], "RPBE": [-0.16, 0.0, 13.0, 13.1, 13.1], "log10_prefactor": 13.9}]}]}, "competing_reactions": {"fastest_steps_of_each_reactant_and_ligand": {"RhCl(CO)2*": [{"step": "RhCl(CO)2* → RhCl(CO)* + CO*", "values": "as above"}, {"step": "RhCl(CO)2* → Rh(CO)2* + Cl*", "rev-vdW-DF2": [-0.25, 0.23, 10.1, 10.5, 10.8], "r²SCAN+rVV10": [-0.31, 0.25, 9.9, 10.3, 10.7], "optB88-vdW": [-0.15, 0.24, 10.1, 10.5, 10.8], "RPBE": [-0.09, 0.19, 10.5, 10.9, 11.1], "bonds_at_the_saddle": "Rh–Cl 3.29 Å", "log10_prefactor": 12.6}, {"step": "RhCl(CO)2* + H* → Rh(CO)2* + HCl*", "note": "Its lowest proposed path only rose, with no saddle, so the barrier is a lower bound for that path.", "rev-vdW-DF2": [1.27, 0.7], "r²SCAN+rVV10": [1.42, 1.99, -5.5, -1.8, 0.8], "optB88-vdW": [1.28, 1.62, -1.6, 1.5, 3.6], "RPBE": [1.2, 1.36, 1.2, 3.8, 5.5], "log10_prefactor": 15.7}, {"step": "RhCl(CO)2* → RhCl(CO)2(g)", "rev-vdW-DF2": [3.58, 3.58, -19.3, -12.8, -8.3], "r²SCAN+rVV10": [4.14, 4.14, -25.3, -17.7, -12.5], "optB88-vdW": [3.53, 3.53, -18.9, -12.4, -8.0], "RPBE": [1.92, 1.92, -1.7, 1.7, 4.1], "log10_prefactor": 18.6}], "(CH3)2NNH2*": [{"step": "(CH3)2NNH2* → N(CH3)2* + NH2*", "values": "as above"}, {"step": "(CH3)2NNH2* → CH3N(CH2)NH2* + H*", "rev-vdW-DF2": [-0.27, 0.7, 6.5, 7.6, 8.3], "r²SCAN+rVV10": [-0.35, 0.67, 6.8, 7.8, 8.5], "optB88-vdW": [-0.17, 0.81, 5.3, 6.6, 7.5], "RPBE": [-0.1, 0.85, 4.9, 6.2, 7.2], "bonds_at_the_saddle": "C–H 1.45 Å", "log10_prefactor": 13.7}, {"step": "(CH3)2NNH2* → (CH3)2NNH2(g)", "rev-vdW-DF2": [1.7, 1.7, 0.6, 3.6, 5.6], "r²SCAN+rVV10": [1.99, 1.99, -2.4, 1.1, 3.5], "optB88-vdW": [1.72, 1.72, 0.4, 3.4, 5.5], "RPBE": [0.36, 0.36, 13.0, 13.1, 13.1], "log10_prefactor": 18.5}], "CO*": [{"step": "CO* → CO(g)", "values": "as above"}, {"step": "CO* → C* + O*", "rev-vdW-DF2": [0.96, 2.8, -16.9, -11.8, -8.2], "r²SCAN+rVV10": [0.79, 2.83, -17.2, -12.1, -8.4], "optB88-vdW": [1.0, 2.84, -17.4, -12.2, -8.5], "RPBE": [1.24, 3.04, -19.5, -13.9, -10.0], "bonds_at_the_saddle": "C–O 1.86 Å", "log10_prefactor": 12.8}]}, "the_precursor_alone": {"about": "One dose and purge of the precursor on the clean face at 400 °C, in rev-vdW-DF2's simulation.", "gases_given_off_less_taken_up_per_nm2": {"CO(g)": 460, "RhCl(CO)2(g)": -220, "Cl2(g)": 110, "[RhCl(CO)2]2(g)": -4.0, "Cl(g)": 0.0063}, "left_on_each_nm2": {"Cl*": 7.1}, "doubt": "For its gases to leave at 400 °C, the model's crowding has to weaken their binding: Cl2's by at least 2.1 eV. On a real face they may stay, or react in another way.", "one_of_its_routes": "RhCl(CO)2(g) → Rh(s) + 1/2 Cl2(g) + 2 CO(g)", "steps": [{"step": "RhCl(CO)2(g) → RhCl(CO)2*", "rev-vdW-DF2": [-3.58, 0.0, -1.6, 0.5, 2.0], "r²SCAN+rVV10": [-4.14, 0.0, -2.8, -0.5, 1.1], "optB88-vdW": [-3.53, 0.0, -1.8, 0.4, 1.8], "RPBE": [-1.92, 0.0, 1.5, 3.0, 3.6]}, {"step": "RhCl(CO)2* → RhCl(CO)* + CO*", "values": "as above"}, {"step": "RhCl(CO)* → RhCl* + CO*", "values": "as above"}, {"step": "RhCl* → Rh* + Cl*", "values": "as above"}, {"step": "CO* → CO(g)", "times": "2", "values": "as above"}, {"step": "2 Cl* → Cl2(g)", "times": "1/2", "note": "No minimum was found for Cl2*, whose pieces stand for it.", "rev-vdW-DF2": [4.38, 4.38, -30.0, -22.0, -16.4], "r²SCAN+rVV10": [5.01, 5.01, -36.7, -27.6, -21.2], "optB88-vdW": [4.31, 4.31, -29.2, -21.4, -15.9], "RPBE": [3.31, 3.31, -18.7, -12.7, -8.5], "log10_prefactor": 16.4}, {"step": "Rh* → Rh(s)", "values": "as above"}]}, "by_thermodynamics": {"about": "Each reactant's most favourable overall reaction by itself or with the film, whatever its rate, among the calculated solids and this network's gases, by rev-vdW-DF2's free energy at 300 °C.", "[RhCl(CO)2]2": {"reaction": "[RhCl(CO)2]2(g) → 2 Rh(s) + 2 C(s) + 2 CO2(g) + Cl2(g)", "electronic energy, and free energy at 200, 300 and 400 °C with each gas at 1 bar, in eV": {"rev-vdW-DF2": [-0.03, -0.9, -1.07, -1.24], "r²SCAN+rVV10": [0.23, -0.64, -0.81, -0.98], "optB88-vdW": [0.19, -0.68, -0.85, -1.02], "RPBE": [0.94, 0.07, -0.1, -0.27]}, "agreement": "The functionals agree on the sign at 300 °C, where they differ by up to 0.97 eV, or 137% of its mean size."}, "(CH3)2NNH2": {"reaction": "(CH3)2NNH2(g) → N2(g) + 2 CH4(g)", "electronic energy, and free energy at 200, 300 and 400 °C with each gas at 1 bar, in eV": {"rev-vdW-DF2": [-3.26, -3.54, -3.81], "r²SCAN+rVV10": [-1.76, -3.32, -3.59, -3.87], "optB88-vdW": [-1.83, -3.38, -3.66, -3.94], "RPBE": [-2.3, -3.86, -4.13, -4.41]}}}, "decomposition_in_the_gas": {"method": "Single points in Gaussian bases in our DFT code, on PBE0-D3(BJ) structures, for the single steps that a search with the learned potential OrbMol-v2 found likeliest. Saddles have transition-state theory's rates, and bonds that break without one a ceiling, from rejoining at every collision. The rates are for 10 Pa of the vapour in 100 Pa of N2, and are forward ones alone, so less is lost where the products rejoin. Surfaces, chains and routes of several steps aren't counted, and can be far faster. Against 5 measured rates of silanes' and aluminium alkyls' eliminations at high pressure, the rates were off by a mean factor of 18.1 in ωB97M-V, 19.8 in PBE0-D3(BJ) and 86.0 in r²SCAN-D4. As free-energy barriers, in ωB97M-V, 8 differences between them of over 0.2 eV (0.68 on average) were 29% off, and 100% had the right sign. So ωB97M-V missed our pass mark (tenfold, with differences under 50% off and 85% right in sign). No transition metal's rate was checked, nor the slowing at low pressure. These rates aren't in the simulation.", "[RhCl(CO)2]2": {"fastest_at_400_°C": "Rh2Cl2(CO)4 → Rh2Cl2(CO)3 + CO", "log10 of a ceiling on the calculated channels' forward rate per second at 200, 300 and 400 °C": {"ωB97M-V": [-3.2, 0.6, 3.3], "PBE0-D3(BJ)": [-6.4, -2.0, 1.1], "r²SCAN-D4": [-8.6, -3.8, -0.5], "ωB97M(2)": [-6.1, -1.8, 1.2]}, "notes_on_the_results": {"doubts": ["The splitting of Rh2Cl2(CO)4 isn't counted as decomposition. In ωB97M-V, under 0.1% of the formula units in 10 Pa are single RhCl(CO)2 at 100 °C, and 0.156% at 400 °C. The total lacks their reactions with each other, and the oligomers' own channels, but for a neutral ligand's loss."]}}, "(CH3)2NNH2": {"fastest_at_400_°C": "(CH3)2NNH2 → N(CH3)2 + NH2", "log10 of a ceiling on the calculated channels' forward rate per second at 200, 300 and 400 °C": {"ωB97M-V": [-9.6, -4.9, -1.7], "PBE0-D3(BJ)": [-8.5, -4.0, -1.1], "r²SCAN-D4": [-6.3, 0.1], "ωB97M(2)": [-10.2, -5.3, -2.0], "CCSD(T)": [-9.4, -4.7, -1.6]}}}}, "simulated_growth": {"about": "Simulated every 25 °C. Growth is the metal's atoms a nm² in the last cycle, and counts from 0.15. It's unlimited, as in chemical vapour deposition, if it's over 30 or if a dose of the precursor by itself still deposits over a quarter as much after 200 to 1,900 s of it, on the shared steps, which lack any traps or routes that this cycle's add. That deposit may then still be changing, by tenfold or more. What one reactant deposits otherwise is named at about that share, and etching is a net loss of the metal. Such rates assume an endless supply of gas. Self-limited growth needn't be saturated, since the cycle may clear the residues that stop a reactant by itself. A window is where growth is self-limited, the metal's share of the deposit is within 9 at.% of the film's, the precursor doesn't go on depositing with its residues, and no foreign solid is named. One is named only if it's favoured at the end of every dose (in unlimited growth, of the precursor's), among the elements and the incomplete set of compounds, nearly all binary, that were calculated. The face also has to hold over one atom a nm² of each of its foreign elements, even if only in whole ligands, so a solid may be favoured within a window too. Of several, the one that gains most for each of its atoms is named, though another may be more stable. All four functionals put every checked deposition from a halide, a carbonyl or RuO4 too far uphill, by about half of its enthalpy's mean size, so a lack of growth, or etching, may be false even where they agree.", "doubt": "The precursor's carbon has no sink in the model's main runs, so any that stays shuts the face, and limits the growth by assumption. A lack of deposition by the precursor alone, or a window's upper end, is therefore no sign that it's stable. In the other limit, if its carbon can also become graphite with no barrier, which may be too easy, the precursor alone first goes on depositing at 250 °C in rev-vdW-DF2. Only bare C atoms and chains become graphite, so any other fragments can jam the face, and delay that by over 100 K. RhCl3 (which is assumed to be as volatile as RhI3) leaves as fast as its vapour pressure in the model allows at 475 to 650 °C in rev-vdW-DF2; 550 to 650 °C in r²SCAN+rVV10; 525 to 650 °C in optB88-vdW. That rate is an upper bound, and the pressure can be several powers of ten off, so any etching, onset or end of growth there is unsure. ", "rev-vdW-DF2": {"outcomes": {"50 to 125 °C": "no growth of Rh, with solid C favoured", "150 to 175 °C": "no growth of Rh", "200 to 275 °C": "self-limited growth, with solid C favoured", "300 to 650 °C": "unlimited growth, with solid C favoured"}, "°C": [100, 150, 200, 250, 300, 350, 400], "Rh in a cycle": [0, 0, 3.0, 6.7, 7.2, 28, 190], "Rh from the precursor alone, with no sink for its carbon": [0.021, 0, 0.0092, 0.24, 3.5, 29, 220], "Rh from the precursor alone, if its residues can form solids, and its carbon graphite, with no barrier": [0.021, 0, 0.0092, 0.24, 3.5, 29, 220], "still_changing_in_the_last_cycle": "75 to 100 °C", "C left in broken ligands by its first dose": [0, 0, 0, 0, 0, 0, 0], "at_175_°C_where_the_cycles_give_no_growth": {"left_on_each_nm2": {"N*": 6.9, "RhCl3*": 2.3, "Cl*": 1.1, "C2*": 0.11}, "most_limiting_step": "RhCl* → Rh* + Cl*, in the dose and purge of (CH3)2NNH2. Its barrier on the bare face is 0.23 eV. Made ten times faster both ways, it raises the growth a few cycles later from 0.00058 to 0.0044, the most of 1 tried that pile up no residue. Over the last 20 of 200 more cycles the mean growth is 0.0036 with that haste, and 0.0015 without. It makes a bare adatom, which real growth may not need."}}, "r²SCAN+rVV10": {"outcomes": {"50 to 175 °C": "no growth of Rh, with solid C favoured", "200 to 225 °C": "no growth of Rh", "250 °C": "self-limited growth, with solid C favoured", "275 °C": "no growth of Rh, with solid C favoured", "300 to 325 °C": "self-limited growth, with solid C favoured", "350 to 650 °C": "unlimited growth, with solid C favoured"}, "°C": [100, 150, 200, 250, 300, 350, 400], "Rh in a cycle": [0, 0, 0, 4.5, 6.2, 5.9, 15], "Rh from the precursor alone, with no sink for its carbon": [0.019, 0, 0, 0.009, 0.17, 2.2, 15], "Rh from the precursor alone, if its residues can form solids, and its carbon graphite, with no barrier": [0.019, 0, 0, 0.009, 0.17, 2.2, 15], "still_changing_in_the_last_cycle": "125 °C", "earlier_cycles_that_did_grow_where_the_last_doesn't,_if_ten_or_more": {"200 °C": 10}, "C left in broken ligands by its first dose": [0, 0, 0, 0, 0, 0, 0], "at_225_°C_where_the_cycles_give_no_growth": {"left_on_each_nm2": {"N*": 6.4, "RhCl3*": 2.4, "Cl*": 0.77, "C2*": 0.39}, "most_limiting_step": "RhCl* → Rh* + Cl*, in the dose and purge of (CH3)2NNH2. Its barrier on the bare face is 0.24 eV. Made ten times faster both ways, it raises the growth a few cycles later from 0.0013 to 0.0075, the most of 1 tried that pile up no residue. Over the last 20 of 200 more cycles the mean growth is 0.0043 with that haste, and 0.0019 without. It makes a bare adatom, which real growth may not need."}}, "optB88-vdW": {"outcomes": {"50 to 75 °C": "no growth of Rh, with solid C favoured", "100 to 175 °C": "no growth of Rh", "200 to 275 °C": "self-limited growth, with solid C favoured", "300 to 650 °C": "unlimited growth, with solid C favoured"}, "°C": [100, 150, 200, 250, 300, 350, 400], "Rh in a cycle": [0, 0, 4.9, 6.5, 6.7, 22, 150], "Rh from the precursor alone, with no sink for its carbon": [0, 0, 0.006, 0.18, 2.6, 22, 160], "Rh from the precursor alone, if its residues can form solids, and its carbon graphite, with no barrier": [0, 0, 0.006, 0.18, 2.6, 22, 160], "C left in broken ligands by its first dose": [0, 0, 0, 0, 0, 0, 0], "at_175_°C_where_the_cycles_give_no_growth": {"left_on_each_nm2": {"N*": 7.8, "Cl*": 0.74}, "most_limiting_step": "RhCl* → Rh* + Cl*, in the dose and purge of (CH3)2NNH2. Its barrier on the bare face is 0.26 eV. Made ten times faster both ways, it raises the growth a few cycles later from 0.00025 to 0.0021, the most of 1 tried that pile up no residue. Over the last 20 of 200 more cycles the mean growth is 0.0026 with that haste, and 0.0011 without. It makes a bare adatom, which real growth may not need."}}, "RPBE": {"outcomes": {"50 to 125 °C": "no growth of Rh", "150 to 650 °C": "unlimited growth"}, "°C": [100, 150, 200, 250, 300, 350, 400], "Rh in a cycle": [0, 0.19, 6.6, 89, 540, 1700, 2500], "Rh from the precursor alone, with no sink for its carbon": [0.0086, 0.23, 6.5, 89, 540, 1700, 2500], "Rh from the precursor alone, if its residues can form solids, and its carbon graphite, with no barrier": [0.0086, 0.23, 6.5, 89, 540, 1700, 2500], "still_changing_in_the_last_cycle": "50 °C", "C left in broken ligands by its first dose": [0, 0, 0, 0, 0, 0, 0], "at_125_°C_where_the_cycles_give_no_growth": {"left_on_each_nm2": {"Cl*": 4.4, "RhCl3*": 1.1}, "most_limiting_step": "RhCl3* → RhCl3(g), in the dose and purge of (CH3)2NNH2. Its barrier on the bare face is 3.10 eV. Made ten times faster both ways, it raises the growth a few cycles later from 0.041 to 0.079, the most of 3 tried that pile up no residue. Over the last 20 of 200 more cycles the mean growth is 0.073 with that haste, and 0.041 without. The gas's vapour pressure may be what limits it."}}, "rev-vdW-DF2, if every adsorbate crowds every other": {"50 to 75 °C": "no growth of Rh, with solid C favoured", "100 to 225 °C": "no growth of Rh", "250 to 650 °C": "unlimited growth"}, "rev-vdW-DF2, if a metal atom can join or leave the film with one halogen, as at a kink": {"50 to 175 °C": "no growth of Rh, with solid C favoured", "200 to 250 °C": "self-limited growth, with solid C favoured", "275 to 650 °C": "unlimited growth, with solid C favoured"}}, "one_simulated_cycle": {"about": "Cycle 3 of rev-vdW-DF2's simulation at 250 °C, on each nm². Only the largest amounts are given.", "doses": [{"dose": "[RhCl(CO)2]2", "gases_given_off_less_taken_up": {"CO(g)": 14, "RhCl(CO)2(g)": -3.3, "C2H2(g)": 2.6, "[RhCl(CO)2]2(g)": -1.7, "HCl(g)": 0.59, "H2(g)": 0.073, "Cl2(g)": 0.0054}, "left_after_its_purge": {"N*": 3.9, "C2*": 1.7, "Cl*": 1.7, "RhCl3*": 1.5}}, {"dose": "(CH3)2NNH2", "gases_given_off_less_taken_up": {"H2(g)": 3000, "HCN(g)": 2000, "(CH3)2NNH2(g)": -1000, "NH3(g)": 19, "CH3NCH2(g)": 14, "HCl(g)": 6.1, "N2(g)": 0.16}, "left_after_its_purge": {"CH*": 4.5, "N*": 3.9, "CHC*": 1.3, "C*": 0.93, "C2*": 0.27}}]}, "simulated_window_up_to_400_°C": {"rev-vdW-DF2": "none", "r²SCAN+rVV10": "none", "optB88-vdW": "none", "RPBE": "none", "agreement": "No functional has one.", "rev-vdW-DF2, if every adsorbate crowds every other": "none", "rev-vdW-DF2, if the steps whose tops weren't found have no barrier": "none", "rev-vdW-DF2, if a metal atom can join or leave the film with one halogen, as at a kink": "none", "self-limited growth, without the window's other conditions": {"rev-vdW-DF2": "200 to 275 °C", "r²SCAN+rVV10": "250 and 300 to 325 °C", "optB88-vdW": "200 to 275 °C", "RPBE": "none"}}}